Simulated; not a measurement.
{"formula": "ZnSn", "space_group": "P6_3/mmc", "property": "optical response and colour of a metal", "method": {"name": "r²SCAN", "program": "dft", "known_error": "In our tests on 21 metals, its reflectance near 633 nm missed the measured one by 4 percentage points in the median, but by 19 to 28 in copper, TiN and AuAl₂, and in an earlier test by 38 in VN."}, "notes": ["The spectrum is that of independent particles, without local fields or spin–orbit coupling. The free electrons' damping isn't calculated, but taken as 0.1 eV. The transitions between bands are smeared by 0.1 eV, and their lifetimes, which would smooth peaks and dips, are left out.", "A reflectance is a flat surface's at normal incidence, and the colour is that of its mirror reflection in daylight. They and ε are means over polarisations. The film is free-standing and has that mean ε, and the sunlight is AM1.5G. The sphere is far smaller than the wavelength, and a value for a range is a mean over photon energy. The dip is the lowest clear local minimum from 390 to 750 nm, and its place is only rough.", "The lowest plasmon is taken as the first energy at which ε₁ rises through zero with an ε₂ under 2, or under 5 if that zero is sharp. The strongest peak of energy loss can lie far higher. Over 8 eV ε₁ often grazes zero, so the plasmon can be many eV wide, and another zero could have counted. Its energy hasn't been tested against measurement.", "The remaining notes are on the crystal's structure and ground state.", "r²SCAN puts grey tin, the reference for Sn, about 0.1 eV per atom too far below white tin, the metal (against the real difference in Mehl et al., arXiv:2010.07168). So a metal's formation energy can be about 0.1 eV too high for each Sn atom, as our fit to measured intermetallics also finds, with a wide scatter. That changes its energy above the hull only where elemental Sn is a competing phase."], "structure": {"cell": {"a": 4.411, "c": 5.171}, "sites": [["Zn", "2a", 0, 0, 0], ["Sn", "2c", "1/3", "2/3", 0.25]], "relaxed_in": "r²SCAN", "starting_structure": "a calculated one from the Alexandria database"}, "values": {"unscreened_plasma_energy_of_free_electrons_eV": 8.29, "least_unscreened_plasma_energy_over_polarisations_eV": 8.19, "polarisation_of_plasmon_and_onset": "none, as they are those of the mean ε", "lowest_plasmon_eV": 12.77, "interband_onset_eV": null, "reflectance_percent": {"450 nm": 81, "550 nm": 73, "633 nm": 82, "650 nm": 83}, "permittivity_at_633_nm": {"ε1": -25, "ε2": 15}, "dip_in_reflectance": {"wavelength_nm": 530, "reflectance_percent": 72}, "interband_ε2": {"0.5 eV": 104, "0.75 eV": 82, "1 eV": 91, "1.25 eV": 39, "1.5 eV": 23, "2 eV": 14, "3 eV": 9.2, "5 eV": 3.2}, "plasmonic_quality_−ε1/ε2_at_633_nm": 1.7, "colour_CIELAB": {"L*": 90, "a*": 6, "b*": -3, "C*": 7}, "sunlight_absorbed_by_an_opaque_piece_percent": 16, "daylight_through_a_10_nm_film_percent": 19, "width_of_hyperbolic_range_eV": 0.0, "absorption_of_a_small_sphere_in_water_um2_per_um3": {"400 to 700 nm": 7.9, "700 to 1350 nm": 1.2}, "mean_interband_ε2_from_800_to_2500_nm": 65}, "ground_state": {"method": "r²SCAN", "program": "dft", "energy_above_hull_meV_per_atom": 110, "magnetic_order": "none"}, "notes_on_the_results": {"notes": ["The free electrons' plasma energy is 8.29 eV (8.2 across c and 8.5 along c). With the transitions between bands, the lowest plasmon lies at 12.77 eV, where the mean ε₁ rises through zero and ε₂, with the free electrons' part, is 0.46.", "Up to 8 eV, the mean ε₂ of the transitions between bands has a local peak of 20 at 2.5 eV. It is already over 1 at 0.3 eV, the lowest energy that is looked at, so no onset is given. A clear window, in which it stays under 1 just above the plasmon, is looked for only where the plasmon lies under 5 eV.", "At 633 nm, by axis, ε is −30 + 14i across c and −17 + 16i along c. Depending on the polarisation, it reflects 86% across c and 74% along c, a contrast of 12 points.", "The absorption of a small sphere of it in water has no strong, clear peak between 0.5 and 5 eV, but rises to 89 μm² per μm³ by 5 eV. The sphere's plasmon needs ε₁ near −3.5 and a small ε₂."]}, "run_times": {"this_property": ["r²SCAN single point with independent-particle optics (4 atoms, 900 k-points, 54 bands, k·p interpolation between the k-points): 41 s on 4 vCPUs (AMD EPYC)."]}}